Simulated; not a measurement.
{"formula": "BaLaNi2", "space_group": "Amm2", "property": "optical response and colour of a metal", "method": {"name": "r²SCAN", "program": "dft", "known_error": "In our tests on 21 metals, its reflectance near 633 nm missed the measured one by 4 percentage points in the median, but by 19 to 28 in copper, TiN and AuAl₂, and in an earlier test by 38 in VN."}, "notes": ["The spectrum is that of independent particles, without local fields or spin–orbit coupling. The free electrons' damping isn't calculated, but taken as 0.1 eV. The transitions between bands are smeared by 0.1 eV, and their lifetimes, which would smooth peaks and dips, are left out.", "A reflectance is a flat surface's at normal incidence, and the colour is that of its mirror reflection in daylight. They and ε are means over polarisations. The film is free-standing and has that mean ε, and the sunlight is AM1.5G. The sphere is far smaller than the wavelength, and a value for a range is a mean over photon energy.", "r²SCAN misplaces the f levels of La, so the transitions from or to them are unreliable.", "The lowest plasmon is taken as the first energy at which ε₁ rises through zero with an ε₂ under 2, or under 5 if that zero is sharp. The strongest peak of energy loss can lie far higher. Over 8 eV ε₁ often grazes zero, so the plasmon can be many eV wide, and another zero could have counted. Its energy hasn't been tested against measurement."], "caution": "The crystal's structure or ground state is in some doubt; see the notes after the results.", "values": {"unscreened_plasma_energy_of_free_electrons_eV": 2.54, "least_unscreened_plasma_energy_over_polarisations_eV": 2.07, "polarisation_of_plasmon_and_onset": "along b", "lowest_plasmon_eV": 10.17, "interband_onset_eV": null, "reflectance_percent": {"450 nm": 53, "550 nm": 52, "633 nm": 51, "650 nm": 51}, "permittivity_at_633_nm": {"ε1": -0.13, "ε2": 17}, "interband_ε2": {"0.5 eV": 59, "0.75 eV": 39, "1 eV": 31, "1.25 eV": 25, "1.5 eV": 21, "2 eV": 17, "3 eV": 11, "5 eV": 4.3}, "plasmonic_quality_−ε1/ε2_at_633_nm": 0.01, "colour_CIELAB": {"L*": 77, "a*": 0, "b*": -1, "C*": 1}, "sunlight_absorbed_by_an_opaque_piece_percent": 45, "daylight_through_a_10_nm_film_percent": 27, "width_of_hyperbolic_range_eV": 0.0, "absorption_of_a_small_sphere_in_water_um2_per_um3": {"400 to 700 nm": 18, "700 to 1350 nm": 6.1}, "mean_interband_ε2_from_800_to_2500_nm": 33}, "structure": {"cell": {"a": 4.121, "b": 4.078, "c": 13.069}, "sites": [["Ba", "2a", 0, 0, 0], ["La", "2b", 0.5, 0, 0.2592], ["Ni", "2a", 0, 0, 0.7068], ["Ni", "2b", 0.5, 0, 0.6167]], "relaxed_in": "r²SCAN", "starting_structure": "a guess, made by putting other elements into a structure that a learned potential had relaxed, and scaling its cell"}, "ground_state": {"method": "r²SCAN", "program": "dft", "energy_above_hull_meV_per_atom": 153, "magnetic_order": "none"}, "notes_on_the_results": {"notes": ["The free electrons' plasma energy is 2.54 eV (2.6 along a, 2.9 along b and 2.1 along c). The plasmon is given for light polarised along b, where the crystal conducts best. That polarisation's ε₁ first rises through zero at 0.72 eV, but with an ε₂ of 31 that is too damped to count as a plasmon. The lowest zero that is sharp, or has little loss, is the plasmon at 10.17 eV.", "For light polarised along b, the ε₂ of the transitions between bands is already over 1 at 0.3 eV, the lowest energy that is looked at, so no onset is given. A clear window, in which it stays under 1 just above the plasmon, is looked for only where the plasmon lies under 5 eV.", "At 633 nm, by axis, ε is −4.0 + 18i along a, −0.30 + 19i along b and 3.9 + 14i along c. Depending on the polarisation, it reflects 57% along a, 53% along b and 44% along c, a contrast of 13 points.", "The absorption of a small sphere of it in water has no strong, clear peak between 0.5 and 5 eV, but rises to 128 μm² per μm³ by 5 eV. The sphere's plasmon needs ε₁ near −3.5 and a small ε₂.", "From 0.3 eV, the lowest energy that is looked at, to 2.79 eV, ε₁ is negative for one polarisation and positive for another, and that is the widest of several such stretches. But to count as hyperbolic it has to be larger in size than ε₂ in both, and no such range is 0.05 eV wide. Within that stretch it comes nearest at 0.30 eV, where ε is 6.0 + 101i along a, −31 + 75i along b and 22 + 51i along c.", "The remaining notes are on the crystal's structure and ground state.", "The crystal's relaxation moved far from the starting structure."]}, "run_times": {"this_property": ["r²SCAN single point with independent-particle optics (4 atoms, 576 k-points, 88 bands, k·p interpolation between the k-points): 1.7 min on 4 vCPUs (AMD EPYC)."]}}